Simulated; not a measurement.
{"formula": "C11H11FO2", "space_group": "P2_1", "property": "effective masses", "method": {"name": "r²SCAN+rVV10 without spin–orbit coupling or phonons, as the bare bands' conductivity masses, averaged over each edge's carriers at 300 K", "program": "The DFT code and BoltzTraP2 26.3.1"}, "notes": ["A carrier's mass is the harmonic mean over directions.", "The distance to the next band is the least at one k-point, among the states within 0.1 eV of the edge.", "A density-of-states mass gives the effective density of states at 300 K, and can lie under the conductivity mass where a band isn't parabolic.", "Values are capped at 50 mₑ. A heavier mass is only rough, and the interpolation's noise can make it far too light.", "Coordinates of k are in the reciprocal axes of the conventional cell.", "The remaining notes are on the crystal's structure and ground state.", "In a crystal of molecules, the gap in r²SCAN+rVV10 was typically 35 to 45% narrower than by G₀W₀ in our tests."], "structure": {"cell": {"a": 9.22, "b": 4.636, "c": 10.818, "beta": 113.47}, "sites": [["C", "2a", 0.0892, 0, 0.2516], ["C", "2a", 0.1109, 0.1929, 0.3716], ["C", "2a", 0.1679, 0.9835, 0.0537], ["C", "2a", 0.1914, 0.095, 0.1801], ["C", "2a", 0.2443, 0.4181, 0.6613], ["C", "2a", 0.2623, 0.0742, 0.9896], ["C", "2a", 0.2852, 0.2544, 0.4479], ["C", "2a", 0.3131, 0.2956, 0.2389], ["C", "2a", 0.3276, 0.4361, 0.5718], ["C", "2a", 0.3815, 0.2756, 0.0457], ["C", "2a", 0.4068, 0.3862, 0.1718], ["H", "2a", 0.0348, 0.4956, 0.8193], ["H", "2a", 0.0467, 0.3958, 0.339], ["H", "2a", 0.0653, 0.0865, 0.4384], ["H", "2a", 0.0753, 0.8261, 0.006], ["H", "2a", 0.1212, 0.7783, 0.2865], ["H", "2a", 0.1456, 0.2701, 0.6378], ["H", "2a", 0.3069, 0.4737, 0.7668], ["H", "2a", 0.351, 0.0505, 0.477], ["H", "2a", 0.4503, 0.5063, 0.6147], ["H", "2a", 0.4538, 0.3416, -0.0073], ["H", "2a", 0.5007, 0.5402, 0.2207], ["O", "2a", 0.2177, 0.657, 0.5705], ["O", "2a", 0.3473, 0.4114, 0.3634], ["F", "2a", 0.2387, 0.9602, 0.8672]], "relaxed_in": "r²SCAN+rVV10", "starting_structure": "a measured one from the Crystallography Open Database"}, "values": {"electron_mass_mₑ": 8.2, "electron_masses_by_direction_mₑ": {"along a": 5.4, "along b": 5.6, "normal to the ab plane": "over 50"}, "electron_density_of_states_mass_mₑ": 10, "effective_density_of_conduction_states_at_300_K_per_cm3": 8.1e+20, "conduction_bottom_at": "near k = (0.01, 0.12, −0.43)", "distance_to_the_next_conduction_band_eV": 0.23, "hole_mass_mₑ": 29, "hole_masses_by_direction_mₑ": {"along b": 11, "at 19° from the normal to the ab plane": "over 50", "at 19° from a": "over 50"}, "hole_density_of_states_mass_mₑ": 21, "effective_density_of_valence_states_at_300_K_per_cm3": 2.4e+21, "valence_top_at": "zone-boundary point k = (0.5, 0.5, 0)", "distance_to_the_next_valence_band_eV": 0.0}, "ground_state": {"method": "r²SCAN+rVV10", "program": "dft", "energy_above_hull_meV_per_atom": 254, "magnetic_order": "none"}, "notes_on_the_results": {"notes": ["Electrons, whose edge lies at a point near k = (0.01, 0.12, −0.43): 5.41 mₑ along a, 5.63 along b and 220 normal to the ab plane, with a harmonic mean of 8.17. Their density-of-states mass, with all bands and valleys, is 10.1 mₑ. At the edge's own wavevector, the next band lies 0.50 eV higher. Among the states within 0.1 eV of the edge, that vertical distance falls to about 0.23 eV.", "Holes, whose edge lies at the zone-boundary point k = (0.5, 0.5, 0): 11.1 mₑ along b, 85 at 19° from the normal to the ab plane and over 380 at 19° from a, with a harmonic mean of 28.7. Their density-of-states mass, with all bands and valleys, is 20.7 mₑ. Two bands meet at the edge, to within 5 meV.", "The remaining notes are on the crystal's structure and ground state.", "Its volume ends 6% smaller than in the measured structure from which it began. The calculation leaves out thermal and zero-point expansion."], "on_the_method": {"known_error": "We have no test on crystals of molecules or on bands as narrow as its electrons' and holes', whose masses depend strongly on the functional, and whose real carriers often hop as small polarons."}}, "run_times": {"this_property": ["r²SCAN+rVV10 single point with band energies, 5 runs (50 atoms, 30 k-points): from 8 s (bands at 2 k-points) to 71 s (bands at 320 k-points) on 16 vCPUs (AMD EPYC), summing to 3.1 min.", "BoltzTraP2, band interpolation and Boltzmann transport (50 atoms, 4 bands, 252 irreducible k-points): 2 s on 4 vCPUs (AMD EPYC).", "Together these used 49 vCPU-minutes."]}}